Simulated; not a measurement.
{"formula": "MgMn3O(PO4)3", "space_group": "P2_1/m", "property": "electric field gradients and quadrupole couplings", "method": {"name": "r²SCAN+U (U = 1.7 eV on Mn)", "program": "dft", "known_error": "In our tests on 74 crystals, none a known magnet or with a U, 83 quadrupole couplings lay typically 10% from the measured ones, but small ones can be far off, and in four salts with nearly degenerate d orbitals Fe's Mössbauer splittings were mostly 1.6 to 3 times too large."}, "notes": ["The gradients are for atoms at rest. Vzz is the tensor's principal value of largest size. A coupling is the size of eQVzz/h, for the isotope's tabulated quadrupole moment Q (Stone, IAEA, INDC(NDS)-0833, 2021). A site's number counts its element's sites in the structure's order.", "The gradients are those of the magnetic state, whose order, uneven filling of the orbitals or slight distortion can give a site a gradient or an asymmetry that the structure's symmetry forbids. Where it makes a site's atoms differ, the largest is given. An NQR line leaves out the hyperfine field of that order, which would split it.", "The remaining notes are on the crystal's structure and ground state.", "In our tests on oxides, the gap in r²SCAN with a U missed measured ones by 0.5 eV on average, and was about as often too wide as too narrow.", "r²SCAN+U can choose the wrong magnetic order, or give one to a crystal that really has none."], "caution": "Some of these results are doubtful; see the notes after them.", "values": {"sites": {"Mg": {"Vzz_1e21_V_per_m2": -1.49, "asymmetry": 0.71, "isotope": "25Mg", "quadrupole_coupling_size_MHz": 7.16, "highest_NQR_line_MHz": 1.99}, "Mn1": {"Vzz_1e21_V_per_m2": 2.04, "asymmetry": 0.59, "Vzz_axis": "at 69° to its shortest bond (to O)", "isotope": "55Mn", "quadrupole_coupling_size_MHz": 16.3, "highest_NQR_line_MHz": 4.62}, "Mn2": {"Vzz_1e21_V_per_m2": 1.34, "asymmetry": 0.33, "Vzz_axis": "at 84° to its shortest bond (to O)", "isotope": "55Mn", "quadrupole_coupling_size_MHz": 10.7, "highest_NQR_line_MHz": 3.14}, "Mn3": {"Vzz_1e21_V_per_m2": -3.14, "asymmetry": 0.54, "Vzz_axis": "towards a neighbouring O", "isotope": "55Mn", "quadrupole_coupling_size_MHz": 25.0, "highest_NQR_line_MHz": 7.14}, "P1": {"Vzz_1e21_V_per_m2": 1.79, "asymmetry": 0.55}, "P2": {"Vzz_1e21_V_per_m2": -3.68, "asymmetry": 0.07}, "P3": {"Vzz_1e21_V_per_m2": -1.52, "asymmetry": 0.89}, "O1": {"Vzz_1e21_V_per_m2": 8.71, "asymmetry": 0.41, "isotope": "17O", "quadrupole_coupling_size_MHz": 5.39, "highest_NQR_line_MHz": 1.57}, "O2": {"Vzz_1e21_V_per_m2": -9.22, "asymmetry": 0.17, "isotope": "17O", "quadrupole_coupling_size_MHz": 5.7, "highest_NQR_line_MHz": 1.7}, "O3": {"Vzz_1e21_V_per_m2": 8.81, "asymmetry": 0.8, "isotope": "17O", "quadrupole_coupling_size_MHz": 5.45, "highest_NQR_line_MHz": 1.49}, "O4": {"Vzz_1e21_V_per_m2": 9.31, "asymmetry": 0.12, "isotope": "17O", "quadrupole_coupling_size_MHz": 5.77, "highest_NQR_line_MHz": 1.72}, "O5": {"Vzz_1e21_V_per_m2": -9.72, "asymmetry": 0.85, "isotope": "17O", "quadrupole_coupling_size_MHz": 6.02, "highest_NQR_line_MHz": 1.63}, "O6": {"Vzz_1e21_V_per_m2": 10.8, "asymmetry": 0.18, "isotope": "17O", "quadrupole_coupling_size_MHz": 6.69, "highest_NQR_line_MHz": 2.0}, "O7": {"Vzz_1e21_V_per_m2": 7.71, "asymmetry": 0.21, "isotope": "17O", "quadrupole_coupling_size_MHz": 4.77, "highest_NQR_line_MHz": 1.42}, "O8": {"Vzz_1e21_V_per_m2": 9.52, "asymmetry": 0.83, "isotope": "17O", "quadrupole_coupling_size_MHz": 5.89, "highest_NQR_line_MHz": 1.6}, "O9": {"Vzz_1e21_V_per_m2": 9.56, "asymmetry": 0.77, "isotope": "17O", "quadrupole_coupling_size_MHz": 5.92, "highest_NQR_line_MHz": 1.63}, "O10": {"Vzz_1e21_V_per_m2": 10.1, "asymmetry": 0.44, "isotope": "17O", "quadrupole_coupling_size_MHz": 6.23, "highest_NQR_line_MHz": 1.8}}}, "structure": {"cell": {"a": 7.398, "b": 6.215, "c": 9.906, "beta": 102.83}, "sites": [["Mg", "2e", 0.2531, 0.25, 0.8244], ["Mn", "2a", 0, 0, 0], ["Mn", "2e", 0.2955, 0.25, 0.2627], ["Mn", "2e", 0.7694, 0.25, 0.3874], ["P", "2e", 0.2331, 0.25, 0.5249], ["P", "2e", 0.6568, 0.25, 0.0717], ["P", "2e", 0.785, 0.25, 0.7189], ["O", "2e", 0.0689, 0.25, 0.4005], ["O", "2e", 0.1174, 0.25, 0.0929], ["O", "2e", 0.4053, 0.25, 0.4613], ["O", "2e", 0.4976, 0.25, -0.0493], ["O", "2e", 0.5932, 0.25, 0.2115], ["O", "2e", 0.8404, 0.25, 0.5799], ["O", "2e", 0.9695, 0.25, 0.8311], ["O", "4f", 0.2161, 0.5494, 0.9222], ["O", "4f", 0.2367, 0.0611, 0.6297], ["O", "4f", 0.3255, 0.5518, 0.2586]], "relaxed_in": "r²SCAN+U (U = 1.7 eV on Mn)", "starting_structure": "a calculated one from the Materials Project"}, "ground_state": {"method": "r²SCAN+U", "program": "dft", "energy_above_hull_meV_per_atom": 20, "magnetic_order": "antiferromagnetic"}, "notes_on_the_results": {"notes": ["By Löwdin's projections, Mn1's d orbitals hold 4.99 electrons, and dxy + dx²−y² − (dxz + dyz)/2 − dz² is −0.13, with z along the axis of Vzz; Mn2's d orbitals hold 4.98 electrons, and dxy + dx²−y² − (dxz + dyz)/2 − dz² is −0.36, with z along the axis of Vzz; Mn3's d orbitals hold 4.95 electrons, and dxy + dx²−y² − (dxz + dyz)/2 − dz² is +0.05, with z along the axis of Vzz. These counts move charge from anions to cations, so they compare only between sites with like neighbours, and to about 0.03 electron. A positive imbalance makes Vzz more positive, but uneven p orbitals, which aren't counted, often outweigh it.", "Where the asymmetry is near 1, Vzz's sign and axis say little.", "The remaining notes are on the crystal's structure and ground state.", "The crystal's relaxation moved far from the starting structure.", "The electrons with a U may settle in several states, and this is the lowest that a search found in this cell."]}, "run_times": {"this_property": ["r²SCAN+U single point with electric field gradients (80 atoms, 48 k-points, spin-polarised): 2.3 min on 16 vCPUs (AMD EPYC).", "r²SCAN+U single point (80 atoms, 48 k-points, spin-polarised): 3.0 min on 16 vCPUs (AMD EPYC).", "Together these used 84 vCPU-minutes."]}}